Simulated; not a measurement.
{"formula": "LaMnSbO", "space_group": "P4/nmm", "property": "refractive index and optical absorption", "method": {"name": "r²SCAN by independent particles, moved to HSE06's gap, without excitons, local fields, phonons or spin–orbit coupling", "program": "dft", "known_error": "We have no test on magnets, and in our tests on 54 other crystals with direct gaps over 1.2 eV, it missed the refractive index measured below the gap by 3% on average."}, "notes": ["In a magnet one shift for all transitions is crude, and those within an ion's own shell, which colour many such crystals, are missing. If p, d or f levels of Sb form a band edge, spin–orbit coupling mixes them, which can shrink the spread between polarisations. r²SCAN misplaces the f levels of La, so the transitions from or to them are unreliable.", "Spin–orbit coupling, which is left out, narrows the band gap by an estimated 0.09 eV, and may move the onsets by as much.", "The onsets share the error of HSE06's gap. In our tests on eight chalcogenides of divalent manganese, HSE06 missed the measured gap by 0.3 eV on average, and was about 1 eV too narrow in the one oxide.", "Coordinates of k are in the reciprocal axes of the conventional cell.", "The remaining notes are on the crystal's structure and ground state.", "r²SCAN can choose the wrong magnetic order, or give one to a crystal that really has none."], "caution": "Some of these results are doubtful; see the notes after them.", "structure": {"origin_choice": 2, "cell": {"a": 4.246, "c": 9.612}, "sites": [["La", "2c", 0.25, 0.25, 0.3811], ["Mn", "2a", 0.75, 0.25, 0], ["Sb", "2c", 0.25, 0.25, 0.8221], ["O", "2b", 0.75, 0.25, 0.5]], "relaxed_in": "r²SCAN", "starting_structure": "a calculated one from the Materials Project"}, "values": {"refractive_index_at_long_wavelengths": 3.07, "electronic_permittivity": 9.41, "refractive_index_at_589_nm": 3.61, "refractive_index_at_589_nm_by_polarisation": {"across c": 3.62, "along c": 3.58}, "birefringence_at_long_wavelengths": 0.189, "birefringence_at_589_nm": 0.036, "abbe_number": null, "onset_of_direct_absorption_at_1_per_μm_eV": 1.46, "onset_above_band_gap_eV": 0.23, "onset_of_direct_absorption_at_10_per_μm_eV": 2.35, "direct_absorption_at_589_nm_per_μm": 4.6, "efficiency_of_an_ideal_solar_cell_0.5_μm_thick_by_direct_absorption_percent": 25.8}, "ground_state": {"method": "r²SCAN", "program": "dft", "energy_above_hull_meV_per_atom": 0, "magnetic_order": "antiferromagnetic"}, "notes_on_the_results": {"notes": ["Every transition is moved up by 0.41 eV, which makes the least direct gap 1.46 eV, as in HSE06. The band gap in HSE06 is 1.23 eV, and without phonons nothing is absorbed between the two.", "The transition across r²SCAN's least direct gap, at a point near k = (0, 0, 0.14), is allowed: its Kane energy 2|p|²/m is 1.8 eV, as a mean over polarisations (2.7 across c and 0.00 along c). That is summed over the 2 transitions within about 0.03 eV of the lowest.", "Some polarisation reaches 1 per μm at 1.46 eV, and at 1.85 eV all of them do, a spread of 0.39 eV. By axis, it is first reached at 1.46 eV across c and 1.85 eV along c.", "Up to 8 eV, the mean ε₂, smoothed, has 6 peaks, of which the lowest in energy and the most prominent are 2.1 at 1.6 eV, 12 at 3.1 eV, 8.4 at 4.5 eV and 9.6 at 5.7 eV.", "Light of 589 nm lies above the direct gap, so the index there is the real part of a complex one, which we haven't tested and which can change fast with the wavelength. The mean index rises by 0.6013 from 656 to 486 nm, for an Abbe number of 4.3, which doesn't count, since the crystal absorbs at or near those wavelengths.", "Sunlight (AM1.5G) offers 38.5 mA/cm² above the band gap of 1.23 eV, of which a film 500 nm thick on a mirror, with no reflection at its front, absorbs 30.2. With only the radiative loss of a perfect absorber with that gap, a film's efficiency would be 25.8%.", "The remaining notes are on the crystal's structure and ground state.", "Without a U, the gap in r²SCAN of a compound with moments on an open d shell can be several times too narrow."]}, "run_times": {"this_property": ["HSE06 single point with band energies (8 atoms, 75 k-points, bands at 3 k-points, spin-polarised): 1.7 min on 16 vCPUs (AMD EPYC).", "r²SCAN single point with independent-particle optics, 2 runs (8 atoms, 216 k-points, spin-polarised): 44 s (1 k-point for the optics, 47 empty bands) and 5.7 min (68 empty bands) on 4 vCPUs (AMD EPYC).", "Together these used 54 vCPU-minutes."]}}